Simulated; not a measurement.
{"formula": "La3Ni2In3", "space_group": "C2/m", "property": "electric field gradients and quadrupole couplings", "method": {"name": "r²SCAN", "program": "our DFT code", "known_error": "In our tests on 74 crystals, 83 quadrupole couplings of various elements lay typically 10% from the measured ones, and within 25% four times in five, though small ones can be far off."}, "notes": ["The gradients are for atoms at rest. Vzz is the tensor's principal value of largest size. A coupling is the size of eQVzz/h, for the isotope's tabulated quadrupole moment Q (Stone, IAEA, INDC(NDS)-0833, 2021). A site's number counts its element's sites in the structure's order.", "Spin–orbit coupling is left out, which can move the gradients at and beside In. In our tests it moved some heavy elements' by next to nothing, and Bi's in Bi₂Se₃ by over half.", "The gradient at Ni is less sure than the known error says. In our repeats of gradients over 0.3 × 10²¹ V/m² that passed our other checks, our DFT code's and VASP's sizes differed by over a quarter at 17 of 48 sites of Ni and 12 of 44 of Ir, against 4% of all others."], "caution": "Some of these results are doubtful; see the notes after them.", "values": {"sites": {"La1": {"Vzz_1e21_V_per_m2": 7.1, "asymmetry": 0.58, "isotope": "139La", "quadrupole_coupling_size_MHz": 35.4, "highest_NQR_line_MHz": 7.31}, "La2": {"Vzz_1e21_V_per_m2": -4.7, "asymmetry": 0.84, "isotope": "139La", "quadrupole_coupling_size_MHz": 23.4, "highest_NQR_line_MHz": 4.64}, "Ni": {"Vzz_1e21_V_per_m2": 9.51, "asymmetry": 0.24, "isotope": "61Ni", "quadrupole_coupling_size_MHz": 37.2, "highest_NQR_line_MHz": 18.8}, "In1": {"Vzz_1e21_V_per_m2": -12.1, "asymmetry": 0.35, "Vzz_axis": "along b", "isotope": "115In", "quadrupole_coupling_size_MHz": 226, "highest_NQR_line_MHz": 37.3}, "In2": {"Vzz_1e21_V_per_m2": 11.1, "asymmetry": 0.74, "Vzz_axis": "at 82° to its shortest bond (to Ni)", "isotope": "115In", "quadrupole_coupling_size_MHz": 208, "highest_NQR_line_MHz": 33.1}}}, "structure": {"cell": {"a": 17.161, "b": 4.58, "c": 5.173, "beta": 100.49}, "sites": [["La", "2a", 0, 0, 0], ["La", "4i", 0.1645, 0, 0.5878], ["Ni", "4i", 0.2195, 0, 0.0979], ["In", "2d", 0, 0.5, 0.5], ["In", "4i", 0.3579, 0, 0.9293]], "relaxed_in": "r²SCAN", "starting_structure": "a calculated one from the Open Quantum Materials Database"}, "ground_state": {"method": "r²SCAN", "program": "our DFT code", "energy_above_hull_meV_per_atom": 23, "magnetic_order": "none"}, "notes_on_the_results": {"notes": ["By Löwdin's projections, In1's p orbital along the axis of Vzz holds 0.84 electrons, and the two across it 0.66 each on average; In2's p orbital along the axis of Vzz holds 0.73 electrons, and the two across it 0.83 each on average. These counts move charge from anions to cations, so they compare only between sites with like neighbours, and to about 0.03 electron. In our tests an imbalance of under 0.2 electron followed the gradient poorly.", "At La1, La2 and Ni, a coarser mesh of k-points may change the gradient by up to a quarter, or by 0.04 × 10²¹ V/m² where it is small.", "Where the asymmetry is near 1, Vzz's sign and axis say little."]}, "run_times": {"this_property": ["Our DFT code, r²SCAN single point with electric field gradients, 2 runs (8 atoms): 26 s (972 k-points) and 47 s (2,080 k-points) on 16 vCPUs (AMD EPYC).", "Our DFT code, r²SCAN single point (8 atoms, 480 k-points): 17 s on 16 vCPUs (AMD EPYC).", "Together these used 24 vCPU-minutes."]}}